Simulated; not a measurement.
{"formula": "Cs3TeO4Cl", "space_group": "P-43m", "property": "electric field gradients and quadrupole couplings", "method": {"name": "r²SCAN+rVV10", "program": "dft", "known_error": "In our tests on 74 crystals, 83 quadrupole couplings of various elements lay typically 10% from the measured ones, and within 25% four times in five, though small ones can be far off."}, "notes": ["The gradients are for atoms at rest. Vzz is the tensor's principal value of largest size. A coupling is the size of eQVzz/h, for the isotope's tabulated quadrupole moment Q (Stone, IAEA, INDC(NDS)-0833, 2021).", "Spin–orbit coupling is left out, which can move the gradients at and beside Te. In our tests it moved some heavy elements' by next to nothing, and Bi's in Bi₂Se₃ by over half.", "The remaining notes are on the crystal's structure and ground state.", "The gap in r²SCAN+rVV10 is typically 20 to 30% too narrow, by our tests."], "values": {"sites": {"Cs": {"Vzz_1e21_V_per_m2": -8.96, "asymmetry": 0.0, "isotope": "133Cs", "quadrupole_coupling_size_MHz": 0.743, "highest_NQR_line_MHz": 0.159}, "Te": {"Vzz_1e21_V_per_m2": 0.0}, "Cl": {"Vzz_1e21_V_per_m2": 0.0}, "O": {"Vzz_1e21_V_per_m2": 14.6, "asymmetry": 0.0, "Vzz_axis": "along ⟨111⟩ (towards a neighbouring Te)", "isotope": "17O", "quadrupole_coupling_size_MHz": 9.06, "highest_NQR_line_MHz": 2.72}}}, "structure": {"cell": {"a": 6.419}, "sites": [["Cs", "3c", 0, 0.5, 0.5], ["Te", "1a", 0, 0, 0], ["Cl", "1b", 0.5, 0.5, 0.5], ["O", "4e", 0.1647, 0.1647, 0.1647]], "relaxed_in": "r²SCAN+rVV10", "starting_structure": "a calculated one, made by putting other elements into a structure from the Materials Project or the Crystallography Open Database and relaxing it with the learned potential PET-OMat"}, "ground_state": {"method": "r²SCAN+rVV10", "program": "dft", "energy_above_hull_meV_per_atom": 78, "magnetic_order": "none"}, "notes_on_the_results": {"notes": ["Among the atoms of O, Vzz lies along 4 different directions.", "By Löwdin's projections, O's p orbital along the axis of Vzz holds 1.41 electrons, and the two across it 1.79 each on average. These counts move charge from anions to cations, so they compare only between sites with like neighbours, and to about 0.03 electron. In our tests such counts followed large changes of a gradient, but not always those of about 10%."]}, "run_times": {"this_property": ["r²SCAN+rVV10 single point with electric field gradients (9 atoms, 128 k-points): 6 s on 4 vCPUs (AMD EPYC).", "r²SCAN+rVV10 single point (9 atoms, 128 k-points): 8 s on 4 vCPUs (AMD EPYC).", "Together these used 56 vCPU-seconds."]}}